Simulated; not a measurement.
{"formula": "BaGeMoO6", "space_group": "P312", "property": "lattice thermal conductivity", "of": {"temperature_K": 300}, "method": {"name": "harmonic phonons by finite displacements in r²SCAN", "program": "Our DFT code for the forces and phonopy 4.13 for the interpolation, with our own scripts for the force constants and sums", "known_error": "In our tests of r²SCAN, 11 of 136 crystals with a measured structure had an imaginary mode, and in 7 crystals whose lowest mode was at 20i to 73i cm⁻¹, VASP's lay within 9 cm⁻¹ of it."}, "notes": ["The remaining notes are on the crystal's structure and ground state.", "The gap in r²SCAN is typically 20 to 30% too narrow, by our tests."], "values": {"conductivity_W_per_m_K": null}, "structure": {"cell": {"a": 5.135, "c": 5.71}, "sites": [["Ba", "1a", 0, 0, 0], ["Ge", "1d", "1/3", "2/3", 0.5], ["Mo", "1f", "2/3", "1/3", 0.5], ["O", "6l", 0.003, 0.3997, 0.3106]], "relaxed_in": "r²SCAN", "starting_structure": "a calculated one from the Alexandria database"}, "ground_state": {"method": "r²SCAN", "program": "our DFT code", "energy_above_hull_meV_per_atom": 130, "magnetic_order": "none"}, "notes_on_the_results": {"notes": ["No conductivity was calculated, since the Boltzmann equation needs every phonon to be real.", "There are imaginary modes at 2 of the 4 wavevectors that were calculated. The lowest calculated mode is 50i cm⁻¹ at Γ. It has 49% of its kinetic energy on Ge, 25% on Mo, 14% on O and 12% on Ba, and moves the atoms mostly along c. Ge moves furthest. So the crystal would distort at 0 K, unless zero-point motion prevents it. Heat can make such a structure stable, which harmonic phonons can't show."]}, "run_times": {"this_property": ["Our DFT code, r²SCAN single point, 13 runs (9 atoms, 192 k-points): 9 to 27 s each on 4 vCPUs, summing to 3.7 min.", "Our DFT code, r²SCAN single point, 34 runs (18 atoms, 96 k-points): 6 to 25 s each on 16 vCPUs, summing to 6.3 min.", "Our DFT code, r²SCAN DFPT permittivity and Born charges with their ground state (9 atoms, 150 k-points, further k-points of its own for the field's response): 7 s on 16 vCPUs (AMD EPYC).", "phonopy, phonon spectrum and thermal properties from given force constants (9 atoms): 3 s on 4 vCPUs (Intel Xeon).", "phonopy, phonon density of states from given force constants (9 atoms): 2 s on 4 vCPUs (Intel Xeon).", "Together these used 2.0 vCPU-hours."]}}